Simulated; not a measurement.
{"formula": "Zr3Ni2Ga4", "space_group": "C2/m", "property": "Bader charges", "method": {"name": "r²SCAN, with Bader's analysis of the density", "program": "our DFT code", "known_error": "In our tests on over 100 crystals, our DFT code's and VASP's mean charges of an element differed by 0.01 e in the median, and by about 0.3 e at most, in perchlorates, where our DFT code's match a calculation with all the electrons."}, "notes": ["Sites are numbered by element in the order of the structure's list, and are given only where an element's atoms differ by 0.05 e or more.", "A Bader charge is not an oxidation state: in a salt it's usually smaller, and in an alloy it also counts how the atoms share the space.", "Our own script averages the atoms' charges, and gives any maximum of the density on a bond between two like atoms of a non-metal or metalloid to those atoms.", "Electrons between the atoms, as in an electride, count as an atom's unless the density has a maximum there."], "caution": "The crystal's structure or ground state is in some doubt; see the notes after the results.", "structure": {"cell": {"a": 10.003, "b": 4.077, "c": 7.804, "beta": 110.2}, "sites": [["Zr", "2a", 0, 0, 0], ["Zr", "4i", 0.3637, 0, 0.316], ["Ni", "4i", 0.3155, 0, 0.637], ["Ga", "4i", 0.0792, 0, 0.3937], ["Ga", "4i", 0.2887, 0, 0.9299]], "relaxed_in": "r²SCAN", "starting_structure": "a calculated one from the Alexandria database"}, "values": {"mean_charges_e": {"Zr": 1.48, "Ni": -0.73, "Ga": -0.75}, "charges_of_unlike_sites_e": {"Zr1": 1.43, "Zr2": 1.51, "Ga1": -0.61, "Ga2": -0.9}, "mean_basin_volumes_Å3": {"Zr": 15.1, "Ni": 14.9, "Ga": 18.5}}, "ground_state": {"method": "r²SCAN", "program": "our DFT code", "energy_above_hull_meV_per_atom": 50, "magnetic_order": "antiferromagnetic", "kind_of_order_is_decided_in_this_method": false}, "notes_on_the_results": {"notes": ["The remaining notes are on the crystal's structure and ground state.", "The magnetic order is undecided, since the lowest states are too close to rank with confidence. DFT often gives a metal weak moments that the real one lacks, so this one's may not be real."]}, "run_times": {"this_property": ["Our DFT code, r²SCAN single point with Bader charges (18 atoms, 288 k-points, spin-polarised): 2.1 min on 16 vCPUs (AMD EPYC)."]}}